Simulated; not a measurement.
{"formula": "Zr2Te", "space_group": "C2/m", "property": "plasma frequency and Fermi velocity", "method": {"name": "r²SCAN+rVV10", "program": "The DFT code and BoltzTraP2 26.3.1", "known_error": "In our tests on 28 metals, its plasma frequencies missed the measured ones by 13% in the median and were mostly too high, most of all in the magnets Fe and FeSn, at 1.7 and 2.6 times the measured."}, "notes": ["BoltzTraP2 interpolated the bands from 1472 irreducible k-points. The sums over the Fermi surface are at 300 K, without spin–orbit coupling. The plasma frequency is Drude's, unscreened. All electrons are taken to have one mean free path λ, which isn't calculated. Correlations that make electrons heavier are left out."], "caution": "The crystal's structure or ground state is in some doubt; see the notes after the results.", "values": {"plasma_frequency_eV": 2.01, "rms_fermi_velocity_1e5_m_per_s": 2.64, "resistivity_times_mean_free_path_1e-16_ohm_m2": 34.0, "lowest_plasma_frequency_eV": 1.39, "highest_plasma_frequency_eV": 2.68, "resistivity_times_mean_free_path_along_best_axis_1e-16_ohm_m2": 20.7, "resistivity_times_mean_free_path_along_worst_axis_1e-16_ohm_m2": 60.8}, "structure": {"cell": {"a": 15.36, "b": 3.83, "c": 10.133, "beta": 90.16}, "sites": [["Zr", "4i", 0.0798, 0, 0.4092], ["Zr", "4i", 0.2122, 0, 0.1245], ["Zr", "4i", 0.2652, 0, 0.6146], ["Zr", "4i", 0.4021, 0, 0.3555], ["Te", "4i", 0.1444, 0, 0.8564], ["Te", "4i", 0.4268, 0, 0.8114]], "relaxed_in": "r²SCAN+rVV10", "starting_structure": "a calculated one from the Alexandria database"}, "ground_state": {"method": "r²SCAN+rVV10", "program": "dft", "energy_above_hull_meV_per_atom": 48, "magnetic_order": "none"}, "notes_on_the_results": {"notes": ["The plasma frequency is 2.68 eV along b, 1.72 along [10−1] and 1.39 at 23° from [101], with a root mean square of 2.01. On their own k-mesh, these sums have 0.55 states per eV and atom at the Fermi level.", "The resistivity times λ is 20.7 × 10⁻¹⁶ Ω m² along b, 42.7 at 3° from [10−1] and 60.8 at 20° from [101], with a harmonic mean of 34.0.", "The remaining notes are on the crystal's structure and ground state.", "The crystal lies 48 meV per atom above another structure of this formula, one built by analogy with a form of Zr₂Se, in space group Pnnm.", "Another structure of this formula, one from the Materials Project in space group Pnma, lies 46 meV per atom below the crystal."]}, "run_times": {"this_property": ["r²SCAN+rVV10 single point with band energies, 7 runs (12 atoms, 144 k-points): from 17 s (bands at 80 k-points) to 68 s (bands at 1,472 k-points) on 16 vCPUs (AMD EPYC), summing to 3.6 min.", "BoltzTraP2, band interpolation and Boltzmann transport, 4 runs (12 atoms, 8 bands): from 3 s (80 irreducible k-points) to 12 s (1,472 irreducible k-points) on 4 vCPUs (AMD EPYC), summing to 24 s.", "Together these used 59 vCPU-minutes."]}}